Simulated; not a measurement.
{"formula": "MnSO3·3H2O", "space_group": "P2_1/c", "property": "surface energy and band edges", "of": {"face": "(0 0 1)", "termination": "half a plane of H, with half a plane of H at 0.40 Å and O at 0.85 Å beneath it as cut"}, "method": {"name": "r²SCAN+U+rVV10 (U = 1.7 eV on Mn) on a slab, with HSE06 for the band edges that are marked so", "program": "dft", "known_error": "Magnets with a gap are untested, and on ten faces of other crystals ionisation energies were on average 0.8 eV too low in r²SCAN and 0.4 eV off in HSE06, and up to 1.7 and 1.1 too low. No slab in those tests had a U."}, "notes": ["The slab was started in the crystal's magnetic order, and no other was tried at the face.", "The band edges are the crystal's own, and leave out the face's states in the gap.", "Layers, chains or molecules can stay where the learned potential left them, with forces under the limit, so the outer atoms' moves are unsure.", "The moments are sizes, for each element's outermost atoms, however deep those lie. Each is within a sphere whose radius is about 0.4 of its atom's shortest bond, so a change in that bond at the face changes the value by that alone.", "The cut isn't flat, but goes round some atoms.", "The cut breaks 3.4 Mn–O (2.18 Å) bonds per nm², besides 6.9 H···O (1.71 to 1.72 Å) hydrogen bonds, for the two new faces together.", "With a U, the d or f electrons at a face may have several states, and no other was sought.", "The slab is bare and stoichiometric. A learned potential (PET-OMat) chose its cut and starting positions, from which r²SCAN+U+rVV10 relaxed it, with its middle held. A reconstruction may have been missed.", "The remaining notes are on the crystal's structure and ground state.", "In our tests on oxides of divalent Mn or Ni, the gap in r²SCAN with a U was mostly too narrow, by up to 1.8 eV.", "r²SCAN+U+rVV10 can choose the wrong magnetic order, or give one to a crystal that really has none."], "caution": "Some of these results are doubtful; see the notes after them.", "structure": {"cell": {"a": 6.638, "b": 8.74, "c": 10.384, "beta": 123.69}, "sites": [["Mn", "4e", 0.2168, 0.2402, 0.1415], ["H", "4e", 0.2202, 0.5224, 0.4784], ["H", "4e", 0.3083, 0.6852, 0.7685], ["H", "4e", 0.3199, 0.6751, 0.1006], ["H", "4e", 0.4739, 0.5419, 0.8532], ["H", "4e", 0.4836, 0.0049, 0.131], ["H", "4e", 0.471, 0.6757, 0.0242], ["S", "4e", 0.0003, 0.5701, 0.1736], ["O", "4e", 0.0437, 0.6399, 0.3228], ["O", "4e", 0.0575, 0.7044, 0.1], ["O", "4e", 0.2134, 0.0398, 0.7321], ["O", "4e", 0.3125, 0.0343, 0.0763], ["O", "4e", 0.4669, 0.6542, 0.8585], ["O", "4e", 0.4832, 0.6601, 0.1226]], "relaxed_in": "r²SCAN+U+rVV10 (U = 1.7 eV on Mn)", "starting_structure": "a calculated one from the Materials Project", "slab": {"atoms": 168, "thickness_A": 25.9, "surface_cell": {"a": 6.64, "b": 8.74, "gamma": 90.0}}}, "values": {"surface_energy_J_per_m2": 0.39, "ionisation_energy_eV": 5.59, "electron_affinity_eV": 0.51, "ionisation_energy_hse06_eV": 6.27, "electron_affinity_hse06_eV": 0.04, "gap_at_face_eV": 4.53, "empty_surface_states_below_conduction_bottom_eV": 0.55, "tensile_surface_stress_averaged_over_directions_N_per_m": 0.7, "outer_atoms_move_out_from_slab_middle_A": {"H": -0.78}, "moment_within_spheres_of_topmost_atoms_μB": {"Mn": 4.18}, "their_moment_within_spheres_in_the_crystal_μB": {"Mn": 4.26}}, "ground_state": {"method": "r²SCAN+U+rVV10", "program": "dft", "energy_above_hull_meV_per_atom": 28, "magnetic_order": "antiferromagnetic"}, "notes_on_the_results": {"notes": ["Relaxing moves H atoms by up to 1.3 Å, so the values are of a face that has rearranged, and may no longer end as it was cut.", "The lowest of the face's empty states lies only 1.05 eV under the vacuum level, and so may reach well outside the face."]}, "run_times": {"this_property": ["The learned potential PET-OMat, first guess at the structure, which DFT may not use (56 atoms): 12 s on 4 vCPUs (Intel Xeon).", "The learned potential PET-OMat, screening and relaxations of candidate slabs, 6 runs: from 11 s (at most 96 atoms) to 40 min (at most 200 atoms, 12 faces) on 16 vCPUs, summing to 51 min.", "r²SCAN+U+rVV10 relaxation in a fixed cell, 6 runs (spin-polarised, cell with vacuum): from 78 s (112 atoms, 6 k-points, 8 steps) to 2.9 min (112 atoms, 4 k-points, 13 steps) on 16 vCPUs, summing to 12 min.", "r²SCAN+U+rVV10 single point, 12 runs (spin-polarised): from 22 s (56 atoms, 36 k-points) to 5.1 min (168 atoms, 12 k-points, cell with vacuum) on 16 vCPUs, summing to 16 min.", "r²SCAN+U+rVV10 single point with band energies, 5 runs (spin-polarised): from 14 s (56 atoms, 12 k-points, bands at 1 k-point) to 6.2 min (168 atoms, 12 k-points, bands at 20 k-points, cell with vacuum) on 16 vCPUs (AMD EPYC), summing to 18 min.", "HSE06 single point with band energies (56 atoms, 12 k-points, bands at 3 k-points, spin-polarised): 68 s on 16 vCPUs (AMD EPYC).", "HSE06 single point, 3 runs (112 atoms, 4 k-points, spin-polarised, cell with vacuum): 2.1 to 3.3 min each on 16 vCPUs (AMD EPYC), summing to 7.7 min.", "Together these used 28 vCPU-hours.", "These runs were for 3 cuts of its faces together."]}}